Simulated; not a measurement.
{"formula": "LaBi3Ti3O12", "space_group": "Pc", "property": "electric field gradients and quadrupole couplings", "method": {"name": "r²SCAN", "program": "dft", "known_error": "In our tests on 74 crystals, 83 quadrupole couplings of various elements lay typically 10% from the measured ones, and within 25% four times in five, though small ones can be far off."}, "notes": ["The gradients are for atoms at rest. Vzz is the tensor's principal value of largest size. A coupling is the size of eQVzz/h, for the isotope's tabulated quadrupole moment Q (Stone, IAEA, INDC(NDS)-0833, 2021, and for Bi arXiv:2503.19488). A site's number counts its element's sites in the structure's order. The gradients are calculated with harder PAW data than usual, which can change the gradients at elements other than Bi by about a tenth.", "Spin–orbit coupling is left out, which can move the gradients at and beside Bi. In our tests it moved some heavy elements' by next to nothing, and Bi's in Bi₂Se₃ by over half."], "caution": "Some of these results are doubtful; see the notes after them.", "structure": {"cell": {"a": 16.846, "b": 5.402, "c": 5.427, "beta": 98.96}, "sites": [["La", "2a", 0.0004, 0.2475, -0.0105], ["Bi", "2a", 0.2645, 0.2603, 0.1835], ["Bi", "2a", 0.5552, 0.2296, 0.3373], ["Bi", "2a", 0.7089, 0.2717, 0.917], ["Ti", "2a", 0.129, 0.2508, 0.5686], ["Ti", "2a", 0.388, 0.2464, 0.6951], ["Ti", "2a", 0.8743, 0.2514, 0.4296], ["O", "2a", 0.0153, 0.2063, 0.4981], ["O", "2a", 0.1158, 0.4556, 0.2483], ["O", "2a", 0.141, 0.0432, 0.8481], ["O", "2a", 0.2478, 0.319, 0.5858], ["O", "2a", 0.3533, 0.0283, 0.9398], ["O", "2a", 0.3766, 0.4522, 0.375], ["O", "2a", 0.4922, 0.1967, 0.7401], ["O", "2a", 0.6311, 0.4911, 0.6027], ["O", "2a", 0.6314, 0.0095, 0.1016], ["O", "2a", 0.7688, 0.3006, 0.3683], ["O", "2a", 0.8901, 0.0072, 0.178], ["O", "2a", 0.9074, 0.4961, 0.6953]], "relaxed_in": "r²SCAN", "starting_structure": "a calculated one from the Materials Project"}, "values": {"sites": {"La": {"Vzz_1e21_V_per_m2": 7.1, "asymmetry": 0.14, "isotope": "139La", "quadrupole_coupling_size_MHz": 35.4, "highest_NQR_line_MHz": 7.56}, "Bi1": {"Vzz_1e21_V_per_m2": -27.1, "asymmetry": 0.27, "Vzz_axis": "at 33° to its shortest bond (to O)", "isotope": "209Bi", "quadrupole_coupling_size_MHz": 277, "highest_NQR_line_MHz": 45.8}, "Bi2": {"Vzz_1e21_V_per_m2": -39.5, "asymmetry": 0.4, "Vzz_axis": "at 22° to its shortest bond (to O)", "isotope": "209Bi", "quadrupole_coupling_size_MHz": 403, "highest_NQR_line_MHz": 66.3}, "Bi3": {"Vzz_1e21_V_per_m2": -41.4, "asymmetry": 0.37, "Vzz_axis": "at 19° to its shortest bond (to O)", "isotope": "209Bi", "quadrupole_coupling_size_MHz": 422, "highest_NQR_line_MHz": 69.6}, "Ti1": {"Vzz_1e21_V_per_m2": -0.66, "asymmetry": 0.35, "isotope": "49Ti", "quadrupole_coupling_size_MHz": 3.95, "highest_NQR_line_MHz": 0.836}, "Ti2": {"Vzz_1e21_V_per_m2": 1.99, "asymmetry": 0.61, "isotope": "49Ti", "quadrupole_coupling_size_MHz": 11.9, "highest_NQR_line_MHz": 2.45}, "Ti3": {"Vzz_1e21_V_per_m2": 1.95, "asymmetry": 0.42, "isotope": "49Ti", "quadrupole_coupling_size_MHz": 11.6, "highest_NQR_line_MHz": 2.45}, "O1": {"Vzz_1e21_V_per_m2": -0.79, "asymmetry": 0.69, "isotope": "17O", "quadrupole_coupling_size_MHz": 0.49, "highest_NQR_line_MHz": 0.136}, "O2": {"Vzz_1e21_V_per_m2": -1.76, "asymmetry": 0.2, "isotope": "17O", "quadrupole_coupling_size_MHz": 1.09, "highest_NQR_line_MHz": 0.324}, "O3": {"Vzz_1e21_V_per_m2": -1.22, "asymmetry": 0.62, "isotope": "17O", "quadrupole_coupling_size_MHz": 0.756, "highest_NQR_line_MHz": 0.213}, "O4": {"Vzz_1e21_V_per_m2": 3.06, "asymmetry": 0.49, "isotope": "17O", "quadrupole_coupling_size_MHz": 1.89, "highest_NQR_line_MHz": 0.544}, "O5": {"Vzz_1e21_V_per_m2": -1.61, "asymmetry": 0.51, "isotope": "17O", "quadrupole_coupling_size_MHz": 0.998, "highest_NQR_line_MHz": 0.286}, "O6": {"Vzz_1e21_V_per_m2": -3.53, "asymmetry": 0.38, "isotope": "17O", "quadrupole_coupling_size_MHz": 2.18, "highest_NQR_line_MHz": 0.637}, "O7": {"Vzz_1e21_V_per_m2": -2.44, "asymmetry": 0.37, "isotope": "17O", "quadrupole_coupling_size_MHz": 1.51, "highest_NQR_line_MHz": 0.442}, "O8": {"Vzz_1e21_V_per_m2": -2.69, "asymmetry": 1.0, "isotope": "17O", "quadrupole_coupling_size_MHz": 1.67, "highest_NQR_line_MHz": 0.441}, "O9": {"Vzz_1e21_V_per_m2": -3.2, "asymmetry": 0.7, "isotope": "17O", "quadrupole_coupling_size_MHz": 1.98, "highest_NQR_line_MHz": 0.552}, "O10": {"Vzz_1e21_V_per_m2": -2.54, "asymmetry": 0.48, "isotope": "17O", "quadrupole_coupling_size_MHz": 1.57, "highest_NQR_line_MHz": 0.452}, "O11": {"Vzz_1e21_V_per_m2": 2.19, "asymmetry": 0.28, "isotope": "17O", "quadrupole_coupling_size_MHz": 1.36, "highest_NQR_line_MHz": 0.401}, "O12": {"Vzz_1e21_V_per_m2": 2.63, "asymmetry": 0.06, "isotope": "17O", "quadrupole_coupling_size_MHz": 1.63, "highest_NQR_line_MHz": 0.487}}}, "ground_state": {"method": "r²SCAN", "program": "dft", "energy_above_hull_meV_per_atom": 0, "magnetic_order": "none"}, "notes_on_the_results": {"notes": ["By Löwdin's projections, Bi1's p orbital along the axis of Vzz holds 0.57 electrons, and the two across it 0.50 each on average; Bi2's p orbital along the axis of Vzz holds 0.61 electrons, and the two across it 0.51 each on average; Bi3's p orbital along the axis of Vzz holds 0.61 electrons, and the two across it 0.51 each on average. These counts move charge from anions to cations, so they compare only between sites with like neighbours, and to about 0.03 electron. In our tests an imbalance of under 0.2 electron followed the gradient poorly.", "Where the asymmetry is near 1, Vzz's sign and axis say little.", "The remaining notes are on the crystal's structure and ground state.", "Without spin–orbit coupling, a wide gap in r²SCAN of an oxide of Bi is typically within about 10% of the measured edge of absorption."]}, "run_times": {"this_property": ["r²SCAN single point with electric field gradients (38 atoms, 84 k-points, 800 eV cutoff): 92 s on 16 vCPUs (AMD EPYC).", "r²SCAN single point (38 atoms, 84 k-points): 49 s on 16 vCPUs (AMD EPYC).", "Together these used 38 vCPU-minutes."]}}